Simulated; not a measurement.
{"formula": "Cs2Te3", "space_group": "Cmc2_1", "property": "band gap under pressure", "method": {"name": "r²SCAN+rVV10, from cells of slightly less and more volume with the shape and atoms relaxed, at 0 K", "program": "dft", "known_error": "In our tests of r²SCAN on nine mostly stiff crystals without moments, the gap's dE/d ln V was on average 1.0 eV from the measured one and its dE/dP 7 meV per GPa, though a soft crystal's error per GPa can be many times that."}, "notes": ["The slopes leave out spin–orbit coupling, which can change them.", "The remaining notes are on the crystal's structure and ground state.", "Without spin–orbit coupling, a narrow gap in r²SCAN+rVV10 of a compound of Sb, Te, Hg or Tl can be too wide as well as too narrow."], "caution": "Some of these results are doubtful; see the notes after them.", "values": {"gap_slope_with_pressure_meV_per_GPa": 1.9, "gap_slope_with_log_volume_eV": -0.03, "least_direct_gap_slope_with_log_volume_eV": null, "hydrostatic_bulk_modulus_GPa": 13.7}, "structure": {"cell": {"a": 8.581, "b": 12.132, "c": 8.567}, "sites": [["Cs", "4a", 0, 0.0802, 0], ["Cs", "4a", 0, 0.4095, 0.2168], ["Te", "4a", 0, 0.2808, 0.6539], ["Te", "8b", 0.2495, 0.3326, 0.8516]], "relaxed_in": "r²SCAN+rVV10", "starting_structure": "a calculated one from the Materials Project"}, "ground_state": {"method": "r²SCAN+rVV10", "program": "dft", "energy_above_hull_meV_per_atom": 0, "band_gap_eV": 0.78, "band_gap_with_spin_orbit_eV": 0.73, "magnetic_order": "none"}, "notes_on_the_results": {"notes": ["With 2% less and more volume (steps of 0.02 in ln V), and the shape and atoms relaxed, the pressure changes by +0.29 and −0.26 GPa, which is a bulk modulus of 13.7 GPa. Each 1% of volume changes a by 0.29%, b by 0.32% and c by 0.39%.", "The r²SCAN+rVV10 gap changes by +1 meV when squeezed and by 0 meV when stretched, so dE/d ln V is −0.03 eV and dE/dP is 1.9 meV per GPa.", "The least direct gap changes by −21 meV when squeezed and by −5 meV when stretched. Those make no single slope. The squeezed side alone gives a dE/d ln V of 1.03 eV and the stretched side −0.26, and neither counts as a result.", "A slope of under 1 eV in the volume is within the method's error, so even its sign is unsure."]}, "run_times": {"this_property": ["r²SCAN+rVV10 relaxation in a fixed cell, 8 runs (10 atoms, 90 k-points): from 15 s (2 steps) to 32 s (5 steps) on 16 vCPUs (AMD EPYC), summing to 3.2 min.", "r²SCAN+rVV10 single point with band energies, 3 runs (10 atoms, 60 k-points, bands at 29 k-points): 10 to 17 s each on 16 vCPUs (AMD EPYC), summing to 43 s.", "Together these used 63 vCPU-minutes."]}}